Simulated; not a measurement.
{"formula": "CaIrPt", "space_group": "Imma", "property": "optical response and colour of a metal", "method": {"name": "r²SCAN", "program": "dft", "known_error": "In our tests on 21 metals, its reflectance near 633 nm missed the measured one by 4 percentage points in the median, but by 19 to 28 in copper, TiN and AuAl₂, and in an earlier test by 38 in VN."}, "notes": ["The spectrum is that of independent particles, without local fields or spin–orbit coupling. The free electrons' damping isn't calculated, but taken as 0.1 eV. The transitions between bands are smeared by 0.1 eV, and their lifetimes, which would smooth peaks and dips, are left out.", "A reflectance is a flat surface's at normal incidence, and the colour is that of its mirror reflection in daylight. They and ε are means over polarisations. The film is free-standing and has that mean ε, and the sunlight is AM1.5G. The sphere is far smaller than the wavelength, and a value for a range is a mean over photon energy.", "These are the figures of the magnetic order that is given, and can change much with that order. The plasma energy and colour can be far off if the moments are false.", "The lowest plasmon is taken as the first energy at which ε₁ rises through zero with an ε₂ under 2, or under 5 if that zero is sharp."], "caution": "The crystal's structure or ground state is in some doubt; see the notes after the results.", "structure": {"cell": {"a": 5.264, "b": 5.384, "c": 7.692}, "sites": [["Ca", "4e", 0, 0.25, 0.6221], ["Ir", "4c", 0.25, 0.25, 0.25], ["Pt", "4a", 0, 0, 0]], "relaxed_in": "r²SCAN", "starting_structure": "a calculated one from the Alexandria database"}, "values": {"unscreened_plasma_energy_of_free_electrons_eV": 4.23, "least_unscreened_plasma_energy_over_polarisations_eV": 3.83, "polarisation_of_plasmon_and_onset": "along a", "lowest_plasmon_eV": null, "interband_onset_eV": null, "reflectance_percent": {"450 nm": 64, "550 nm": 63, "633 nm": 69, "650 nm": 69}, "permittivity_at_633_nm": {"ε1": -13, "ε2": 25}, "interband_ε2": {"0.5 eV": 49, "0.75 eV": 55, "1 eV": 46, "1.25 eV": 47, "1.5 eV": 46, "2 eV": 23, "3 eV": 11, "5 eV": 5.5}, "plasmonic_quality_−ε1/ε2_at_633_nm": 0.52, "colour_CIELAB": {"L*": 84, "a*": 4, "b*": 0, "C*": 4}, "sunlight_absorbed_by_an_opaque_piece_percent": 34, "daylight_through_a_10_nm_film_percent": 21, "width_of_hyperbolic_range_eV": 0.0, "absorption_of_a_small_sphere_in_water_um2_per_um3": {"400 to 700 nm": 15, "700 to 1350 nm": 3.3}, "mean_interband_ε2_from_800_to_2500_nm": 49}, "ground_state": {"method": "r²SCAN", "program": "dft", "energy_above_hull_meV_per_atom": 10, "magnetic_order": "ferromagnetic", "kind_of_order_is_decided_in_this_method": false}, "notes_on_the_results": {"notes": ["The free electrons' plasma energy is 4.23 eV (4.8 along a, 4.0 along b and 3.8 along c). The plasmon is given for light polarised along a, where the crystal conducts best. That polarisation's ε₁ first rises through zero at 0.78 eV, but with an ε₂ of 58 that is too damped to count as a plasmon. That polarisation has no plasmon up to 24 eV. By axis, the lowest plasmons are: none under 8 eV (a zero at 0.78 eV is too damped) along a, none under 8 eV (a zero at 0.57 eV is too damped) along b and 7.71 eV (a zero at 0.50 eV is too damped) along c.", "Up to 8 eV, the mean ε₂ of the transitions between bands has a local peak of 56 at 0.7 eV. For light polarised along a, the ε₂ of the transitions between bands is already over 1 at 0.3 eV, the lowest energy that is looked at, so no onset is given.", "At 633 nm, by axis, ε is −20 + 20i along a, −3.9 + 28i along b and −15 + 26i along c. Depending on the polarisation, it reflects 76% along a, 61% along b and 70% along c, a contrast of 14 points by the unrounded values.", "The absorption of a small sphere of it in water has no strong, clear peak between 0.5 and 5 eV, but rises to 87 μm² per μm³ by 5 eV. The sphere's plasmon needs ε₁ near −3.5 and a small ε₂.", "From 0.51 eV to 1.41 eV, ε₁ is negative for one polarisation and positive for another, and that is the widest of several such stretches. But to count as hyperbolic it has to be larger in size than ε₂ in both, and no such range is 0.05 eV wide. Within that stretch it comes nearest at 0.59 eV, where ε is −12 + 63i along a, 1.1 + 63i along b and 11 + 56i along c.", "The remaining notes are on the crystal's structure and ground state.", "The magnetic order is undecided, since the lowest states are too close to rank with confidence. DFT often gives a metal weak moments that the real one lacks, so this one's may not be real.", "The moments vanish in a run with spin–orbit coupling, so the magnetic order that is given may exist only without it."]}, "run_times": {"this_property": ["r²SCAN single point with independent-particle optics (6 atoms, 10×10×10 k-mesh, 109 bands, k·p interpolation between the k-points, spin-polarised): 63 s on 16 vCPUs (AMD EPYC)."]}}